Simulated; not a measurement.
{"formula": "Sc4C3", "space_group": "I-43d", "property": "spin–orbit splittings at the band edges", "method": {"name": "r²SCAN with spin–orbit coupling", "program": "dft", "known_error": "In our tests on 11 semiconductors with no atom heavier than tellurium, r²SCAN's split-off energies were typically 5% under the measured ones (in Carrier and Wei, arXiv:cond-mat/0403409), while its gaps are usually too narrow, and its spin splittings have had only one test against measurement (Sakano et al., arXiv:1205.3005)."}, "notes": ["The bands, and so the gap, were made self-consistent with spin–orbit coupling, with no atom moved.", "The remaining notes are on the crystal's structure and ground state.", "In an intermetallic compound, boride, carbide or silicide of a transition metal, the gap in r²SCAN can be too wide as well as too narrow."], "structure": {"cell": {"a": 7.203}, "sites": [["Sc", "16c", 0.0491, 0.0491, 0.0491], ["C", "12a", 0.375, 0, 0.25]], "relaxed_in": "r²SCAN", "starting_structure": "a calculated one from the Materials Project"}, "values": {"r²SCAN_gap_without_the_coupling_eV": 0.58, "r²SCAN_gap_with_the_coupling_eV": 0.58, "valence_top_at": "Γ", "conduction_bottom_at": "Γ", "valence_split_off_energy_eV": 0.011, "valence_spin_splitting_meV": 0, "conduction_spin_splitting_meV": 0}, "ground_state": {"method": "r²SCAN", "program": "dft", "energy_above_hull_meV_per_atom": 0, "magnetic_order": "none"}, "notes_on_the_results": {"notes": ["Without the coupling, the valence edge at Γ is a threefold level. With it, the edge there is fourfold, counting spins, and a twofold level lies 11 meV lower, which is the split-off energy.", "Without the coupling, the conduction edge isn't a threefold level that lies clear of the other bands, so it gets no split-off energy.", "Spins at the valence edge: the band's two branches lie within 1 meV of each other. At Γ the level is fourfold, or nearly, so no one Rashba coefficient describes it.", "Spins at the conduction edge: the band's two branches lie within 1 meV of each other. At Γ the level is fourfold, or nearly, so no one Rashba coefficient describes it."]}, "run_times": {"this_property": ["r²SCAN+SOC single point with band energies (14 atoms, 5×5×5 k-mesh, with a search for the band edges): 58 s on 16 vCPUs (AMD EPYC)."]}}